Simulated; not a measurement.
{"formula": "Fe14AlGe", "space_group": "Cmmm", "property": "relaxed structure and formation energy", "method": {"name": "r²SCAN", "program": "dft", "known_error": "On magnetic metals in our tests, it missed measured formation enthalpies by 0.08 eV per atom and volumes by 2% on average. Its competing phases and elements may have used any of our builds. Put on one zero, their energies agreed within 0.13 meV per atom in nine of ten, but about one magnetic run in fifty ended in another state."}, "notes": ["A learned potential took the relaxation's first steps, and DFT finished it. No distortion of lower symmetry was looked for, except any that an order of spins or orbitals brings, so the crystal may be unstable against one.", "The hull is built from a list of measured and predicted phases of these elements, in the same method. Most of those were relaxed by a learned potential and then loosely by DFT, which in a few left the potential's cell as it was.", "In our tests the cohesive energies of 22 transition metals missed by 0.4 eV per atom on average, and a compound carries its elements' errors in proportion.", "The states at the Fermi level are averaged over about 0.1 eV.", "A label such as Fe1 counts that element's sites, in the structure's order.", "The formation energy is relative to ferromagnetic bcc Fe, fcc Al and diamond Ge.", "Our list of phases has no other structure of this formula, so none was compared.", "r²SCAN puts the magnetic metals Cr, Fe and Co too low in energy beside many of their compounds, so one that has been made can seem unstable, most of all where that element is among its competing phases. In our tests, the formation energies of CoSb, Co₂P, Zr₂Co, HfCo₂, FeGe, FeSi and Cr₃Si lay about 0.1 to 0.2 eV per atom above measured ones, but those of Pt's alloys with Cr or Fe (CrPt₃, FePt, FePt₃ and Fe₃Pt) lay about as far below.", "r²SCAN can give a metal moments that are too large, or that the real one lacks, and can choose the wrong order."], "values": {"formation_energy_eV_per_atom": -0.053, "energy_above_hull_meV_per_atom": 30, "cohesive_energy_eV_per_atom": 4.6, "band_gap_eV": 0.0, "states_at_fermi_level_per_eV_per_atom": 0.53, "unenhanced_sommerfeld_coefficient_mJ_per_K2_per_mol_of_atoms": 1.25, "density_g_per_cm3": 7.66, "volume_Å3_per_atom": 11.94, "magnetic_order": "ferromagnetic", "kind_of_order_is_decided_in_this_method": true, "net_moment_μB_per_formula_unit": 35.9, "dimensions_of_bonding": 3, "is_polar": false, "nearest_neighbours_Å": {"Fe–Fe": 2.45, "Fe–Al": 2.5, "Fe–Ge": 2.5}, "neighbours": {"Fe1 and Fe2": "12 Fe (8 at 2.45 to 2.50 and 4 at 2.85 to 2.87 Å)", "Fe3": "12 Fe (4 at 2.50, 4 at 2.52 and 4 at 2.80 Å)", "Fe4": "8 Fe (4 at 2.47 and 4 at 2.86 Å), 2 Ge at 2.50 Å and 2 Al at 2.50 Å", "Fe5": "10 Fe (8 at 2.47 to 2.52 and 2 at 2.85 to 2.87 Å), 1 Al at 2.80 Å and 1 Ge at 2.82 Å", "Fe6": "10 Fe at 2.45 to 2.86 Å, 1 Ge at 2.52 Å and 1 Al at 2.53 Å", "Al": "12 Fe (4 at 2.50, 4 at 2.53 and 4 at 2.80 Å)", "Ge": "12 Fe (4 at 2.50, 4 at 2.52 and 4 at 2.82 Å)"}, "shortest_distances_of_other_pairs_Å": {"Al–Ge": 2.97}, "lowest_mixture_of_other_formulas": [{"formula": "Fe9Ge", "space_group": "C2/m", "share_of_atoms": 0.625, "formation_energy_eV_per_atom": -0.05, "structure_is_by_analogy": true}, {"formula": "Fe5Al", "space_group": "C2/m", "share_of_atoms": 0.375, "formation_energy_eV_per_atom": -0.138, "structure_is_by_analogy": true}], "energy_above_that_mixture_meV_per_atom": 30}, "structure": {"cell": {"a": 5.944, "b": 8.027, "c": 8.004}, "sites": [["Fe", "2a", 0, 0, 0], ["Fe", "2b", 0.5, 0, 0], ["Fe", "4e", 0.25, 0.25, 0], ["Fe", "4f", 0.25, 0.25, 0.5], ["Fe", "8n", 0, 0.252, 0.2543], ["Fe", "8o", 0.2489, 0, 0.2446], ["Al", "2c", 0.5, 0, 0.5], ["Ge", "2d", 0, 0, 0.5]], "relaxed_in": "r²SCAN", "before_relaxation": {"source": "a calculated one from the Alexandria database", "space_group": "Cmmm", "cell": {"a": 5.832, "b": 8.012, "c": 8.014}, "sites": [["Fe", "2a", 0, 0, 0], ["Fe", "2b", 0.5, 0, 0], ["Fe", "4e", 0.25, 0.25, 0], ["Fe", "4f", 0.25, 0.25, 0.5], ["Fe", "8n", 0, 0.2518, 0.2517], ["Fe", "8o", 0.2486, 0, 0.2452], ["Al", "2c", 0.5, 0, 0.5], ["Ge", "2d", 0, 0, 0.5]]}}, "notes_on_the_results": {"notes": ["The relaxed crystal is itself among the listed phases, one from Alexandria."]}, "run_times": {"relaxation_and_ground_state": ["The learned potential PET-OMat, first guess at the structure, which DFT may not use (16 atoms): 10 s on 4 vCPUs (AMD EPYC).", "r²SCAN single point, 2 runs (16 atoms): 16 s (180 k-points, light settings) and 19 s (48 k-points, spin-polarised) on 4 vCPUs (AMD EPYC).", "r²SCAN single point, 39 runs (spin-polarised): from 8 s (16 atoms, 180 k-points, light settings) to 1.8 min (32 atoms, 484 k-points) on 16 vCPUs (AMD EPYC), summing to 15 min.", "r²SCAN relaxation, 4 runs (spin-polarised): from 29 s (16 atoms, 240 k-points, 6 steps) to 1.8 min (32 atoms, 120 k-points, 6 steps) on 16 vCPUs (AMD EPYC), summing to 3.8 min.", "r²SCAN single point, 2 runs (16 atoms, 180 k-points, spin-polarised, light settings): 17 to 28 s each on 16 vCPUs (AMD EPYC).", "r²SCAN single point with band energies (16 atoms, 1,152 k-points, bands at 193 k-points, spin-polarised): 84 s on 16 vCPUs (AMD EPYC).", "Together these used 5.6 vCPU-hours."]}}